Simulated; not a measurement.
{"film": "amorphous InGaZnO₄", "defect": "an oxygen vacancy", "method": "Plane-wave PAW DFT in VASP 6.6.1, with the potentials In_d, Ga_d_GW, Zn, O and H, at 450 eV, in a periodic amorphous cell of about 72 metal atoms, made self-consistent at the one k-point (¼, ¼, ¼). Each run begins with a rough one in PBEsol, which in a charged cell gives a BRMIX warning, as it starts from neutral atoms. Every run is a single point at a structure that r²SCAN relaxed in our DFT code, in a cell that a learned potential had quenched. A defect's structure is a minimum from a search about one site. It needn't be the lowest there, nor its charge the stable one. The cell has one defect for about 100 O, and a uniform background cancels any charge. Its O are matched to the perfect film's by the least movement, which also names any vacant site, and a distance from the defect is from the nearest of that site and its H. r²SCAN and LAK are meta-GGAs, and HSE06 is a screened hybrid. A quadrupole coupling, as NMR sees it, is C_Q = eQV_zz/h, where V_zz is the largest principal value in size of the electric field gradient at the nucleus, with the atoms at rest and no spin. η is that tensor's asymmetry, from 0 to 1, and near 1 the sign of C_Q means little. Q is 2.85783 for ²H, −25.58 for ¹⁷O, 772 for ¹¹⁵In, 107 for ⁷¹Ga and 122 for ⁶⁷Zn, in mb (Pyykkö, Mol. Phys. 116, 1328, 2018), the last good to 8%. The cores are frozen, so their polarisation is left out. The atoms described are any H, any hydroxyl's O, the nearest metal to any H on metal and, where electrons are trapped, the nearby metal or pair of metals whose spheres gain most s electrons in r²SCAN. Beside an H, those must also match the metals that hold the electrons in our DFT code. If that leaves no O or no metal, the most changed one is added, which is that within 4 Å whose 1s level the defect moves most, up or down. In, Ga and Zn count as bonded to O within 2.65, 2.35 and 2.5 Å, and to H within 2.45, 2.2 and 2.25, and H to O within 1.3.", "film's_making": "The film is modelled by 8 cubic, periodic and stoichiometric cells of 168 atoms, with no surface and no hydrogen of their own. A learned potential cooled each from a melt, at 10 K/ps from 1,900 to 700 K, at no pressure. r²SCAN relaxed the cells to zero pressure, though a cube keeps a shear stress of about 1 GPa, and aged them: it put a vacancy (neutral, and +2) or a proton at each O, or a hydride beside each metal atom, relaxed, undid that and relaxed again, and kept any form that was over 0.04 eV lower with no O–O or metal–metal bond. A wider search can still find lower ones. A sputtered or ALD film isn't made so, and its structure may differ.", "known_errors": "Against PySCF's r²SCAN with all electrons in 11 small molecules, the gradients at In, Ga and Zn were on average 10 to 12% too small with the usual potentials, and 2 to 4% with semicore ones, which free the next s and p shells. With either they were about 4% too small at O, and 3% too large at H. In four cells of amorphous InGaZnO₄, semicore potentials raised In's by 10%, Ga's by 9% and Zn's by 4%. No value here is corrected for that. In five defects' cells with the usual potentials, a cutoff of 600 eV or four k-points moved an element's in r²SCAN by under 1% on average. No larger cell was tried, and no second code has repeated a film.", "lab_check": "Against seven measured couplings of Zn, Ga and O in crystalline oxides and hydroxides, r²SCAN's median miss was 20%, which misses our bar of 15%, LAK's 20% and HSE06's 18%. r²SCAN's were 20 to 26% too small at three Ga, 43% at the one Zn, and up to 17% too large at three O. With semicore potentials, which we tried afterwards, its median miss was 18%. We found none at In or H, or in a film.", "series": "Quadrupole couplings: oxygen vacancies in amorphous InGaZnO₄", "cell": {"name": "cell 2, site 83", "atoms_with_no_defect": "In24 Ga24 Zn24 O96", "side_Å": 12.93, "film's_density_g/cm³": 5.84}, "charge": "+2", "metals_about_the_vacant_site_in_the_perfect_film": "InGaZn2", "atoms_within_4_Å_of_the_defect_or_described_below,_by_their_numbers_in_this_cell,_xyz_in_Å": "the vacant site: 0.00 0.00 0.00; Zn 63: -1.48 1.36 -0.91; O 103: 2.24 -0.67 -0.14; Zn 50: 1.57 0.52 -1.67; O 110: -0.26 0.75 -2.27; In 2: 1.02 -2.11 0.61; O 157: -2.55 -0.28 -0.87; O 104: 1.32 1.21 2.19; O 97: -1.17 2.51 0.76; O 73: -0.61 -2.18 1.93; Ga 42: -0.29 2.00 2.25; O 129: 1.76 2.28 -0.94; O 164: 0.00 -3.12 -1.03; In 19: -2.06 -2.31 -1.80; O 124: 1.94 -1.64 2.60; In 12: 2.62 2.49 0.98; O 96: -1.24 1.03 3.47; O 78: 2.37 -0.86 -2.90; O 109: -0.79 -1.76 -3.35; In 23: 1.07 -2.53 -2.78; Ga 37: -0.73 0.05 -3.91", "about_this_form": ["The film doesn't go back once this defect is undone, so its changes include a lasting rearrangement."], "nuclei": [{"nucleus": "¹⁷O of atom 157", "is": "the most changed O within 4 Å", "neighbours_(and_how_many_O_each_metal_has)": "Zn at 1.96 Å (4 O), Ga at 2.03 Å (5 O), In at 2.13 Å (5 O), In at 2.29 Å (6 O)", "from_the_defect_Å": 2.71, "in_the_perfect_film": "Zn at 1.90 Å (5 O), In at 2.04 Å (5 O), In at 2.19 Å (6 O)", "moved_from_there_Å": 0.55, "in_the_perfect_film_in_r²SCAN": {"C_Q_MHz": 3.83, "η": 0.23}, "C_Q_MHz": {"r²SCAN": 1.97, "LAK": 1.88, "HSE06": 2.0}, "η": {"r²SCAN": 0.9, "LAK": 0.82, "HSE06": 0.95}}, {"nucleus": "⁶⁷Zn of atom 50", "is": "the most changed metal within 4 Å", "neighbours": "O at 1.92, 1.94, 2.01 and 2.04 Å; nearest metal Ga at 3.24 Å", "from_the_defect_Å": 2.35, "in_the_perfect_film": "O at 1.87, 1.99, 2.12 and 2.19 Å; nearest metal In at 3.10 Å", "moved_from_there_Å": 0.2, "in_the_perfect_film_in_r²SCAN": {"C_Q_MHz": -31.4, "η": 0.37}, "C_Q_MHz": {"r²SCAN": 30.9, "LAK": 31.5, "HSE06": 31.3}, "η": {"r²SCAN": 0.27, "LAK": 0.27, "HSE06": 0.29}}], "other_atoms_within_4_Å": {"columns": "the atom (and its neighbours), its distance from the defect in Å, C_Q in MHz in the perfect film in r²SCAN, the same here in r²SCAN, LAK and HSE06, and η here in r²SCAN", "rows": ["Zn 63 (4 O, was 5 O) 2.20 -17.8 27.7 28.2 27.9 0.23", "O 103 (InGaZn, was In2GaZn) 2.34 -3.06 6.04 5.67 6.23 0.55", "O 110 (GaZn2, was Ga2Zn) 2.40 4.42 5.43 5.06 5.66 0.68", "In 2 (5 O, was 6 O) 2.42 73 -227 -224 -241 0.68", "O 104 (InGa2, was InGa2Zn) 2.83 3.63 5.11 4.73 5.34 0.83", "O 97 (InGaZn2) 2.87 -2.71 2.59 2.45 2.65 0.71", "O 73 (InGa2) 2.98 4.86 4.79 4.45 4.98 0.09", "Ga 42 (4 O) 3.02 20.7 32.9 33.1 34.1 0.30", "O 129 (In3Zn) 3.03 1.29 -1.14 -1.15 -1.20 0.98", "O 164 (In4) 3.28 -2.32 -2.58 -2.53 -2.61 0.37", "In 19 (6 O) 3.59 -159 -237 -235 -250 0.47", "O 124 (InGa3, was InGa2) 3.63 3.22 3.04 2.95 3.10 0.83", "In 12 (6 O) 3.74 -150 156 155 165 0.98", "O 96 (Ga2Zn) 3.82 -4.85 3.96 3.76 4.09 0.28", "O 78 (In2Zn2) 3.84 2.96 2.20 2.15 2.24 0.43", "O 109 (In2Ga) 3.86 5.23 4.88 4.56 5.08 0.20", "In 23 (5 O) 3.90 -164 -156 -153 -165 0.38", "Ga 37 (4 O) 3.97 28.4 -25.3 25.5 -26.4 0.99"]}, "run_times": ["r²SCAN ground state, with core levels and field gradients, in VASP, 2 runs (167 to 168 atoms): 852 to 1,333 s each on 16 vCPUs (AMD EPYC, Intel Xeon).", "LAK ground state, with core levels and field gradients, in VASP (167 atoms): 928 s on 16 vCPUs (AMD EPYC).", "HSE06 ground state, with core levels and field gradients, in VASP (167 atoms): 3,517 s on 16 vCPUs (AMD EPYC)."]}